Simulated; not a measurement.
{"formula": "Na2Ga3Sb3", "space_group": "Pnma", "property": "refractive index and optical absorption", "method": {"name": "r²SCAN+rVV10 by independent particles, moved to HSE06's gap, without excitons, local fields, phonons or spin–orbit coupling", "program": "dft", "known_error": "In our tests on 54 crystals with direct gaps over 1.2 eV, it missed the refractive index measured below the gap by 3% on average, while Abbe numbers were about a quarter too high, and absorption near the edge was often only half the measured."}, "notes": ["If p, d or f levels of Sb form a band edge, spin–orbit coupling mixes them, which can brighten a weak or forbidden transition, though not one that parity forbids, and can shrink the spread between polarisations.", "Coordinates of k are in the reciprocal axes of the conventional cell.", "The remaining notes are on the crystal's structure and ground state.", "Without spin–orbit coupling, a narrow gap in r²SCAN+rVV10 of a compound of Sb, Te, Hg or Tl can be too wide as well as too narrow."], "caution": "Some of these results are doubtful; see the notes after them.", "values": {"refractive_index_at_long_wavelengths": 3.75, "electronic_permittivity": 14.0, "refractive_index_at_589_nm": 5.04, "refractive_index_at_589_nm_by_polarisation": {"along a": 5.17, "along b": 4.98, "along c": 4.96}, "birefringence_at_long_wavelengths": 0.276, "birefringence_at_589_nm": 0.205, "abbe_number": null, "onset_of_direct_absorption_at_1_per_μm_eV": 1.15, "onset_above_band_gap_eV": 0.31, "onset_of_direct_absorption_at_10_per_μm_eV": 1.79, "direct_absorption_at_589_nm_per_μm": 26, "efficiency_of_an_ideal_solar_cell_0.5_μm_thick_by_direct_absorption_percent": 21.5}, "structure": {"cell": {"a": 26.727, "b": 4.283, "c": 7.23}, "sites": [["Na", "4c", 0.0032, 0.25, 0.2213], ["Na", "4c", 0.183, 0.25, 0.2503], ["Ga", "4c", 0.1223, 0.25, 0.8968], ["Ga", "4c", 0.2923, 0.25, 0.0677], ["Ga", "4c", 0.3814, 0.25, 0.9521], ["Sb", "4c", 0.0718, 0.25, 0.5861], ["Sb", "4c", 0.2197, 0.25, 0.792], ["Sb", "4c", 0.4071, 0.25, 0.59]], "relaxed_in": "r²SCAN+rVV10", "starting_structure": "a calculated one from the Materials Project"}, "ground_state": {"method": "r²SCAN+rVV10", "program": "dft", "energy_above_hull_meV_per_atom": 0, "magnetic_order": "none"}, "notes_on_the_results": {"notes": ["Every transition is moved up by 0.22 eV, which makes the least direct gap 0.88 eV, as in HSE06. The band gap in HSE06 is 0.84 eV, and without phonons nothing is absorbed between the two.", "The transition across r²SCAN+rVV10's least direct gap, at a point near k = (0, 0, 0.03), is forbidden or nearly so: its Kane energy 2|p|²/m is under 0.01 eV. The first transition at that point whose mean Kane energy is 1 eV or more lies 0.36 eV higher.", "Some polarisation reaches 1 per μm at 1.12 eV, and at 1.37 eV all of them do, a spread of 0.25 eV. By axis, it is first reached at 1.37 eV along a, 1.12 eV along b and 1.14 eV along c.", "Up to 8 eV, the mean ε₂, smoothed by 0.1 eV, has peaks of 22 at 2.7 eV and 22 at 3.4 eV.", "Light of 589 nm lies above the direct gap, so the index there is the real part of a complex one, which we haven't tested and which can change fast with the wavelength. The mean index rises by 0.1340 from 656 to 486 nm, for an Abbe number of 30.1, which doesn't count, since the crystal absorbs at or near those wavelengths.", "Sunlight (AM1.5G) offers 52.4 mA/cm² above the band gap of 0.84 eV, of which a film 500 nm thick on a mirror, with no reflection at its front, absorbs 42.2. With only the radiative loss of a perfect absorber with that gap, a film's efficiency would be 21.5%.", "Spin–orbit coupling, which is left out, narrows the least direct gap by 0.08 eV, and may move the onsets by as much.", "The onsets share the error of HSE06's gap. In our tests on 27 semiconductors to which it gave under 1 eV, HSE06 missed the measured gap by 0.2 eV on average."]}, "run_times": {"this_property": ["HSE06 single point with band energies (32 atoms, 15 k-points, bands at 9 k-points): 62 s on 32 vCPUs (AMD EPYC).", "r²SCAN+rVV10 single point with independent-particle optics (32 atoms, 40 k-points, 20-point k-mesh for the optics, 353 bands, k·p interpolation between the k-points): 71 s on 16 vCPUs (Intel Xeon).", "r²SCAN+rVV10 single point with independent-particle optics (32 atoms, 40 k-points, 1 k-point for the optics, 48 empty bands): 37 s on 16 vCPUs (AMD EPYC).", "Together these used 62 vCPU-minutes."]}}